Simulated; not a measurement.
{"formula": "Na4NpS5", "space_group": "I4/m", "property": "effective masses", "method": {"name": "r²SCAN without spin–orbit coupling or phonons, as the bare bands' conductivity masses, averaged over each edge's carriers at 300 K", "program": "The DFT code and BoltzTraP2 26.3.1"}, "notes": ["A carrier's mass is the harmonic mean over directions.", "The distance to the next band is the least at one k-point, among the states within 0.1 eV of the edge.", "The masses are averaged over magnetic domains.", "The moments are held in their order, which a real crystal may have lost at 300 K. Another order, even of nearly the same energy, can halve or double a heavy mass.", "In reality an actinide's 5f bands are much changed by spin–orbit coupling and by correlation, which are left out, so the figures for any edge that is made of them are only a rough guide.", "The remaining notes are on the crystal's structure and ground state.", "A partly filled 5f shell has several states in r²SCAN, and a calculation can end in one that is up to 0.1 eV per atom above the lowest, with another gap and another ranking of the magnetic orders.", "The ground state's moments on neptunium are the spins alone, without the orbital moments that spin–orbit coupling brings. The real moments on neptunium, and their order, may be quite different, or they may vanish.", "r²SCAN puts the filled 5f levels of neptunium too high and the empty ones too low, so the real gap may be much wider than r²SCAN's.", "With spin–orbit coupling a gap in r²SCAN is usually too narrow, so it needn't be nearer the real one than the gap without.", "r²SCAN can choose the wrong magnetic order, or give one to a crystal that really has none."], "caution": "Some of these results are doubtful; see the notes after them.", "values": {"electron_mass_mₑ": 3.4, "electron_masses_by_direction_mₑ": {"in the ab plane": 12, "along c": 1.4}, "electron_density_of_states_mass_mₑ": 4.0, "effective_density_of_conduction_states_at_300_K_per_cm3": 2e+20, "distance_to_the_next_conduction_band_of_its_spin_eV": 0.17, "hole_mass_mₑ": 10, "hole_masses_by_direction_mₑ": {"in the ab plane": 9.1, "along c": 13}, "hole_density_of_states_mass_mₑ": 9.9, "effective_density_of_valence_states_at_300_K_per_cm3": 7.8e+20, "distance_to_the_next_valence_band_of_its_spin_eV": 0.08}, "structure": {"cell": {"a": 8.967, "c": 5.512}, "sites": [["Na", "8h", 0.2004, 0.3989, 0], ["Np", "2a", 0, 0, 0], ["S", "2b", 0, 0, 0.5], ["S", "8h", 0.0825, 0.7329, 0]], "relaxed_in": "r²SCAN", "starting_structure": "a calculated one from the Alexandria database"}, "ground_state": {"method": "r²SCAN", "program": "dft", "energy_above_hull_meV_per_atom": 73, "magnetic_order": "antiferromagnetic"}, "notes_on_the_results": {"notes": ["The gap of these bands, 0.80 eV, is well under HSE06's, 1.53, so their edges may be other states than the real ones, or have other shapes.", "The magnetic cell is twice as large as the crystal's primitive cell. That folds the bands, so the next band can be the same one, brought from another wavevector."], "on_the_method": {"known_error": "We have no test on magnets or on bands as narrow as its electrons' and holes', whose masses depend strongly on the functional, and whose real carriers often hop as small polarons."}}, "run_times": {"this_property": ["r²SCAN single point with band energies, 6 runs (20 atoms, 128 k-points, spin-polarised): from 72 s (bands at 71 k-points) to 3.1 min (bands at 295 k-points) on 16 vCPUs (Intel Xeon), summing to 12 min.", "BoltzTraP2, band interpolation and Boltzmann transport (20 atoms, 14 bands, 477 irreducible k-points): 7 s on 4 vCPUs (AMD EPYC).", "Together these used 3.3 vCPU-hours."]}}